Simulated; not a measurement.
{"formula": "CaAcAlS4", "space_group": "P2_1/m", "property": "band gap", "method": {"name": "HSE06, without phonons or spin–orbit coupling, but for the values that name the coupling", "program": "dft", "known_error": "In our tests on 150 semiconductors to which it gave 1 to 4 eV, HSE06 missed the measured gap by 0.3 eV on average, and was up to about 1 eV too narrow in ionic ones."}, "notes": ["The change that spin–orbit coupling makes to the gap is from HSE06 made self-consistent with it.", "Coordinates of k are in the reciprocal axes of the conventional cell."], "values": {"band_gap_eV": 2.77, "gap_type": "indirect", "valence_top_at": "Γ", "conduction_bottom_at": "zone-boundary point k = (0.5, 0, 0)", "least_direct_gap_eV": 3.02, "least_direct_gap_at": "zone-boundary point k = (0.5, 0, 0)", "band_gap_with_spin_orbit_eV": 2.78, "least_direct_gap_with_spin_orbit_eV": 3.03}, "structure": {"cell": {"a": 6.63, "b": 6.701, "c": 8.068, "beta": 107.9}, "sites": [["Ca", "2e", 0.2191, 0.25, 0.0516], ["Al", "2e", 0.7608, 0.25, 0.1844], ["Ac", "2e", 0.2562, 0.25, 0.5649], ["S", "2e", 0.563, 0.25, 0.91], ["S", "2e", 0.5704, 0.25, 0.3708], ["S", "4f", 0.0057, 0.0015, 0.7528]], "relaxed_in": "r²SCAN", "starting_structure": "a calculated one from the Alexandria database"}, "ground_state": {"method": "r²SCAN", "program": "dft", "energy_above_hull_meV_per_atom": 48, "band_gap_eV": 2.28, "band_gap_with_spin_orbit_eV": 2.28, "magnetic_order": "none"}, "run_times": {"this_property": ["HSE06 single point with band energies, 2 runs (14 atoms): 17 s (18 k-points, bands at 1 k-point) and 29 s (24 k-points, bands at 2 k-points) on 16 vCPUs (Intel Xeon).", "HSE06+SOC single point with band energies (14 atoms, 18 k-points, bands at 1 k-point): 5.3 min on 32 vCPUs (Intel Xeon).", "Together these used 3.0 vCPU-hours."]}}